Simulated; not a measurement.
{"formula": "Cs2Tl3OsO6", "space_group": "C2/m", "property": "Mössbauer parameters", "of": {"nucleus": "189Os"}, "method": {"name": "r²SCAN", "program": "dft", "known_error": "These runs use the DFT code's usual PAW data, as the ground state did."}, "notes": ["The parameters are for atoms at rest. Velocities are for the γ ray of 36.2 keV. The coupling is eQVzz, for the ground level's tabulated quadrupole moment Q of +860 mb (Stone, IAEA, INDC(NDS)-0833, 2021).", "The hyperfine field rests on the calculated magnetic order, leaves out its orbital and dipolar parts, which can be as large, and isn't given as a value. It has hardly been tested at this nucleus, and may be several times off.", "The isomer shift is against a source of ¹⁸⁹Ir, from the density at the nucleus by a straight line that is fitted to the measured shifts of 5 sites. So few sites, none of them in an alloy, make the known error itself unsure, and three of them are complex ions, which we calculated in salts of our own choice. We haven't compared this nucleus's calculated couplings with measured ones.", "Spin–orbit coupling is left out, which can move the gradients at and beside Tl and Os. In our tests it moved some heavy elements' by next to nothing, and Bi's in Bi₂Se₃ by over half.", "The gradients are those of the magnetic state, whose order, uneven filling of the orbitals or slight distortion can give a site a gradient or an asymmetry that the structure's symmetry forbids.", "The gradient at Os depends on how its open d shell is filled, which spin–orbit coupling, left out here, can change. In our tests on four salts of Fe with nearly degenerate d orbitals, the splittings were mostly 1.6 to 3 times too large.", "The remaining notes are on the crystal's structure and ground state.", "Without a U, r²SCAN can turn an insulating oxide or halide with moments into a metal.", "The magnetic orders were compared without spin–orbit coupling, which is strong on Os, and can change which is lowest.", "r²SCAN can give a metal moments that are too large, or that the real one lacks, and can choose the wrong order."], "caution": "The crystal's structure or ground state is in some doubt; see the notes after the results.", "structure": {"cell": {"a": 6.751, "b": 12.767, "c": 6.058, "beta": 109.65}, "sites": [["Cs", "4g", 0, 0.1778, 0], ["Tl", "2c", 0, 0, 0.5], ["Tl", "4h", 0, 0.3626, 0.5], ["Os", "2b", 0, 0.5, 0], ["O", "4i", 0.3399, 0, 0.221], ["O", "8j", 0.1764, 0.3968, 0.185]], "relaxed_in": "r²SCAN", "starting_structure": "a calculated one from the Alexandria database"}, "values": {"sites": {"Os": {"isomer_shift_mm_per_s": -1.48, "quadrupole_coupling_mm_per_s": 11.06, "Vzz_1e21_V_per_m2": 15.5, "asymmetry": 0.79, "Vzz_axis": "towards a neighbouring O", "contact_hyperfine_field_T": null}}}, "ground_state": {"method": "r²SCAN", "program": "dft", "energy_above_hull_meV_per_atom": 44, "magnetic_order": "ferromagnetic", "kind_of_order_is_decided_in_this_method": false}, "notes_on_the_results": {"notes": ["At Os the calculation gives a contact hyperfine field of −38.6 T, counted as positive along the crystal's net spin moment.", "By Löwdin's projections in the DFT code, Os's d orbitals hold 5.54 electrons, and dxy + dx²−y² − (dxz + dyz)/2 − dz² is −0.22, with z along the axis of Vzz. These counts move charge from anions to cations, so they compare only between sites with like neighbours, and to about 0.03 electron. A positive imbalance makes Vzz more positive, but uneven p orbitals, which aren't counted, often outweigh it.", "The remaining notes are on the crystal's structure and ground state.", "The magnetic order is undecided, since the lowest states are too close to rank with confidence.", "The ground state's Fermi level lies about 0.4 eV above a gap of about 0.6 eV, with 1 electron between them for every 12 atoms."]}, "run_times": {"this_property": ["r²SCAN single point with electric field gradients (12 atoms, 864 k-points, spin-polarised): 1.9 min on 16 vCPUs (Intel Xeon).", "r²SCAN single point with electric field gradients on a coarser k-mesh as a check (12 atoms, 420 k-points, spin-polarised): 1.7 min on 16 vCPUs (Intel Xeon).", "r²SCAN single point (12 atoms, 8×8×8 k-mesh, spin-polarised): 1.8 min on 16 vCPUs (Intel Xeon).", "Together these used 85 vCPU-minutes."]}}